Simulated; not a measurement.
{"formula": "In5Sb", "space_group": "Cmmm", "property": "orbital make-up of the electronic states", "method": {"name": "r²SCAN, with Löwdin's projections of the states", "program": "our DFT code", "known_error": "In our tests on 61 crystals, our DFT code and VASP agreed within 0.05 eV on a centre and 1 point on a share nine times in ten, but another choice of orbitals often changes a share by 10 to 60% of itself, and typically moves a centre by 0.1 eV, or by 0.3 for an early metal's d and 0.7 for a metal's p."}, "notes": ["Our DFT code projects the states on free atoms' orbitals, made orthogonal by Löwdin's method, and our own script averages over energy, so counts and shares are approximate.", "A shell's centre is the mean energy of the middle 80% of its filled states, over all its element's atoms, and its marks are the means around their 10% and 90% points. Its count includes its share of the bonds, so a formally empty shell has one too.", "Energies are from the Fermi level, and states are counted down to −17 eV. A shell may have gaps between its marks, so its centre is a mean and needn't be a level. Weight in a distant band can pull a mark far out, and the centre too.", "Densities of states are of both spins, and are converged to about 5%, except beside narrow peaks and in dips. Those at the Fermi level are averaged over about 0.1 eV, so beside a steep edge they take in its tail.", "The rest of the states lies in shells that aren't named, such as most elements' outer s, or in no orbital, as between the atoms.", "These states are calculated without spin–orbit coupling, which would split In 5p and Sb 5p."], "structure": {"cell": {"a": 3.156, "b": 17.069, "c": 6.094}, "sites": [["In", "2a", 0, 0, 0], ["In", "4i", 0, 0.3321, 0], ["In", "4j", 0, 0.3361, 0.5], ["Sb", "2d", 0, 0, 0.5]], "relaxed_in": "r²SCAN", "starting_structure": "a calculated one from the Alexandria database"}, "values": {"filled_shells": {"In 5s": {"electrons_per_atom": 1.3, "centre_eV": -4.84, "lower_mark_eV": -8.2, "upper_mark_eV": -1.3}, "In 5p": {"electrons_per_atom": 1.7, "centre_eV": -3.31, "lower_mark_eV": -8.2, "upper_mark_eV": -0.5}, "Sb 5s": {"electrons_per_atom": 1.7, "centre_eV": -9.02, "lower_mark_eV": -11.2, "upper_mark_eV": -3.4}, "Sb 5p": {"electrons_per_atom": 3.3, "centre_eV": -2.91, "lower_mark_eV": -6.8, "upper_mark_eV": -0.6}}, "states_at_the_fermi_level_per_eV_per_atom": 0.51, "mean_states_per_eV_per_atom_in_ranges_from_the_fermi_level": {"−1.5 to 0 eV": 0.49, "−0.3 to 0 eV": 0.45, "0 to 0.3 eV": 0.49, "0 to 1.5 eV": 0.45}, "shares_at_the_fermi_level_percent": {"In 5p": 69, "In 5s": 14, "Sb 5p": 14, "Sb 5s": 1, "the rest": 2}, "states_at_the_fermi_level_per_eV_per_atom_of_its_element": {"In 5s": 0.086, "In 5p": 0.42, "Sb 5s": 0.045, "Sb 5p": 0.42}}, "ground_state": {"method": "r²SCAN", "program": "our DFT code", "energy_above_hull_meV_per_atom": 100, "magnetic_order": "none"}, "notes_on_the_results": {"notes": ["Within 1.5 eV of the Fermi level the density of states, per eV and atom and averaged over about 0.1 eV, is highest (0.56) at −0.55 eV. Within 1.5 eV of the Fermi level it is lowest (0.40) at +0.80 eV.", "The remaining notes are on the crystal's structure and ground state.", "The crystal's relaxation began in space group Amm2 with 6 atoms in the primitive cell, and ended within 0.03 Å of the higher symmetry of space group Cmmm."]}, "run_times": {"this_property": ["Our DFT code, r²SCAN single point with density of states (6 atoms, 726 k-points, 4,851-point k-mesh for the density of states): 1.8 min on 16 vCPUs (Intel Xeon)."]}}